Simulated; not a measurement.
{"formula": "K5Eu2Si4O13F", "space_group": "P2_1/m", "property": "Mössbauer parameters", "of": {"nucleus": "151Eu"}, "method": {"name": "r²SCAN", "program": "dft", "known_error": "In our tests its isomer shifts missed 26 measured ones by 1.3 mm/s on average, of a range of 14."}, "notes": ["The parameters are for atoms at rest. Velocities are for the γ ray of 21.54 keV. The coupling is eQVzz, for the ground level's tabulated quadrupole moment Q of +903 mb (Stone, IAEA, INDC(NDS)-0833, 2021). A site's number counts its element's sites in the structure's order.", "The isomer shift is against EuF₃, from the density at the nucleus by a straight line that is fitted to the measured shifts of 26 sites. It spreads the shifts of Eu(II) about half as widely again as they are measured. For Eu(III) it has held only in oxides and a fluoride. Beside Cl and Br, r²SCAN left that ion partly divalent, and its shift 4 mm/s too low. We haven't compared this nucleus's calculated couplings with measured ones.", "Spin–orbit coupling is left out, which can move the gradients at and beside Eu. In our tests it moved some heavy elements' by next to nothing, and Bi's in Bi₂Se₃ by over half.", "The gradients are those of the magnetic state, whose order, uneven filling of the orbitals or slight distortion can give a site a gradient or an asymmetry that the structure's symmetry forbids.", "The remaining notes are on the crystal's structure and ground state.", "r²SCAN puts Eu's filled 4f levels too high, which narrows the gap of a compound of divalent Eu or closes it, and its volume can be 5% too small. It also binds trivalent Eu too weakly, by about 0.6 eV for each Eu atom beyond its usual error, in our test against measurement.", "Beside the open 4f shell of trivalent Ce, Eu or Yb, the gap in r²SCAN usually opens at the 4f levels, and was 4 to 8 times too narrow in our tests on five oxides.", "r²SCAN can choose the wrong magnetic order, or give one to a crystal that really has none."], "caution": "The crystal's structure or ground state is in some doubt; see the notes after the results.", "values": {"sites": {"Eu1": {"isomer_shift_mm_per_s": 2.0, "quadrupole_coupling_mm_per_s": null}, "Eu2": {"isomer_shift_mm_per_s": 2.3, "quadrupole_coupling_mm_per_s": null}}, "mean_isomer_shift_mm_per_s": 2.2}, "structure": {"cell": {"a": 7.163, "b": 5.852, "c": 18.203, "beta": 92.39}, "sites": [["K", "2e", 0.0239, 0.25, 0.25], ["K", "2e", 0.2908, 0.25, 0.683], ["K", "2e", 0.299, 0.25, 0.494], ["K", "2e", 0.6293, 0.25, 0.8037], ["K", "2e", 0.768, 0.25, 0.0103], ["Eu", "2e", 0.0963, 0.25, 0.869], ["Eu", "2e", 0.8278, 0.25, 0.6091], ["Si", "2e", 0.2152, 0.25, 0.0772], ["Si", "2e", 0.4647, 0.25, 0.3257], ["Si", "2e", 0.5817, 0.25, 0.1693], ["Si", "2e", 0.8336, 0.25, 0.416], ["O", "2e", 0.1844, 0.25, 0.9883], ["O", "2e", 0.4299, 0.25, 0.2351], ["O", "2e", 0.4472, 0.25, 0.0933], ["O", "2e", 0.6922, 0.25, 0.3399], ["O", "2e", 0.7128, 0.25, 0.4894], ["O", "4f", 0.0461, 0.5187, 0.5921], ["O", "4f", 0.1295, 0.0202, 0.1126], ["O", "4f", 0.2959, 0.5198, 0.8265], ["O", "4f", 0.3791, 0.0173, 0.3557], ["F", "2e", 0.9572, 0.25, 0.7411]], "relaxed_in": "r²SCAN", "starting_structure": "a measured one from the Crystallography Open Database"}, "ground_state": {"method": "r²SCAN", "program": "dft", "energy_above_hull_meV_per_atom": 0, "magnetic_order": "ferromagnetic", "kind_of_order_is_decided_in_this_method": false}, "notes_on_the_results": {"notes": ["At Eu1 the calculation gives a quadrupole coupling eQVzz of +9.88 mm/s, from Vzz = +7.86 towards a neighbouring F and η = 0.85, with Vzz in 10²¹ V/m².", "At Eu2 the calculation gives a quadrupole coupling eQVzz of +17.45 mm/s, from Vzz = +13.9 towards a neighbouring O and η = 0.39, with Vzz in 10²¹ V/m².", "No quadrupole coupling is given as a value, since the f shell isn't half full, and this calculation can't be relied on for which of its orbitals are filled.", "No hyperfine field is given, since in our tests at Eu and Gd its contact part was 3 to 8 times the whole measured field.", "The remaining notes are on the crystal's structure and ground state.", "Its Eu has a moment of about 6 μB, which marks it as trivalent, or nearly so. The real trivalent ion has no moment in its ground state, since its orbital moment, which is left out here, cancels its spin. r²SCAN also puts its one empty majority-spin 4f level at or just above the Fermi level, which closes any real gap or makes it far too narrow.", "The magnetic order is undecided, since the lowest states are too close to rank with confidence."]}, "run_times": {"this_property": ["r²SCAN single point with electric field gradients (50 atoms, 60 k-points, spin-polarised): 4.5 min on 16 vCPUs (AMD EPYC)."]}}